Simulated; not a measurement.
{"material": "amorphous SiO₂/largely crystalline HfO₂ with an oxide layer of 75% Be and 25% Y", "family": "dipole layers between amorphous silica and largely crystalline hafnia", "design": {"dopant": "Be", "codopant": "Y", "share": 25}, "added_cations_1e14_per_cm2": {"Be": 5.44, "Y": 1.81}, "method": "Learned potentials made this structure. NEP89 quenched the two films, and PET-MAD relaxed them, and then, with every mass set to 25 u, melted the middle of the stack at 5000 K, held it at 3200 K for 4.5 ps, cooled it to 1400 K in 9 ps and then to 100 K, and relaxed it. r²SCAN at 500 eV (PAW, Γ point, dipole correction) then relaxed it for up to 12 steps, towards 0.12 eV/Å. Atoms tagged 0 stayed where the potentials put them, and those tagged 2 moved as one body. The undoped stacks' and crystalline oxides' values were calculated beforehand in the DFT code, with the same PAW files. A threshold shift is the vacuum step of a blank, which is the same stack with a layer of HfO₂, less this stack's.", "check_against_measurements": "This method missed its check: for six elements, differences between mean shifts were 0.32 V off, where 0.25 was allowed and predicting no change gives 0.44. That supports a large change's direction, and not its size. The other quantities are unchecked. No measured shift was compared for Be. Measured with Y alone, in other stacks: −0.14 V for 0.1 nm of its oxide, and −0.22 V for 0.7 nm (Zheng et al., IEEE Transactions on Electron Devices, 2022).", "limits": "There is no silicon channel, gate metal or fixed charge, and the layer was put at the interface by hand. The potentials have no explicit long-range electrostatics. PET-MAD's energies favour large dipoles more than r²SCAN's do, so it probably exaggerates differences between layers. The slab's free faces can set its gap. The melt's height is fixed by an assumed volume for each oxide, which the added thickness mostly repeats.", "note": "This is one small glass. Its step scatters from glass to glass by 0.6 to 1.2 V, depending on the layer, so only the mean of many is a prediction. A state's shares are as the DFT code divides it among the atoms, and another division would give other shares.", "zero_of_the_shifts": "The blank only adds HfO₂ to HfO₂, which should shift nothing, yet its vacuum step lies 0.26 ± 0.05 V from that of the stack with no layer, for an unknown cause. So the zero of these shifts is unsure by about that much, and those from the blank were mostly more negative than the measured ones. This layer's mean shift is negative from the blank and positive from the stack with no layer, so the calculation doesn't show which way it moves a threshold.", "threshold_shift_of_all_cells_V": {"mean": -0.084, "standard_error": 0.073, "cells": 128, "mean_from_the_stack_with_no_layer": 0.18}, "r2SCAN": {"vacuum_step_hafnia_less_silica_eV": -1.632, "slab_gap_eV": 3.405, "highest_filled_state_shares": {"Si": 0.04, "O": 0.94, "Hf": 0.0, "Y": 0.0, "Be": 0.02}, "lowest_empty_state_shares": {"Si": 0.51, "O": 0.48, "Hf": 0.0, "Y": 0.0, "Be": 0.0}, "threshold_shift_V": 0.088, "largest_force_left_eV_per_angstrom": 0.111, "dopants": {"Be": {"effective_coordination_number": 3.09, "oxygen_bond_angstrom": 1.581, "share_of_its_oxygens_on_Si": 0.71, "share_of_its_oxygens_on_Hf": 0.35}, "Y": {"effective_coordination_number": 5.51, "oxygen_bond_angstrom": 2.268, "share_of_its_oxygens_on_Si": 0.5, "share_of_its_oxygens_on_Hf": 0.6}}, "Si_O_Si_bridges": 37, "oxygens_on_one_Si": 22, "O_O_bonds": 0}, "structure_from_the_learned_potentials": {"cell_angstrom": [10.5, 10.5, 28.0], "elements": "Si O Si Si Si O O O O Si O O Si O O O O O Si O O Si O O Si Si O Si O Si O O O O Si O O Si O Si O O O Si Si O Si Si Si O Si O O O Si O O O O O O O O Si O O O O O Si O O Hf O Hf O O O O O O Hf O O O Hf Hf O Hf O O Hf Hf Hf O O Hf O Hf O O Hf Hf Hf O Hf O O O Hf O O Hf Hf Hf O O O O O O Hf O O Hf O O O O O O O O O O Hf O O Hf Hf O O O O O O Y O O O Be O Be Be Be Be Y Be O O O", "tags": "00001001110001000001110011011001110110111000011011000011100110111100100022121212221221212222211121112112212222112212212112211122222111111211111111111111111111111", "positions_angstrom": [[8.664, 9.329, 6.374], [10.185, 8.838, 6.314], [7.684, 6.596, 6.228], [7.259, 2.282, 8.653], [0.064, 1.913, 12.778], [2.057, 10.131, 6.296], [5.978, 1.662, 7.86], [4.45, 6.33, 13.07], [2.055, 1.483, 15.995], [3.018, 2.544, 8.808], [9.453, 3.037, 5.381], [3.985, 9.291, 7.771], [4.941, 5.082, 6.401], [2.735, 10.378, 13.835], [10.035, 4.465, 7.63], [1.264, 8.725, 8.359], [8.048, 9.364, 7.894], [1.68, 3.224, 8.427], [7.469, 8.053, 8.694], [3.349, 8.14, 15.16], [3.382, 7.549, 9.572], [3.047, 1.224, 13.02], [6.226, 5.941, 5.884], [8.746, 0.332, 5.764], [5.334, 4.478, 9.377], [5.557, 5.345, 12.378], [8.416, 2.32, 7.538], [8.013, 1.226, 11.42], [4.17, 3.254, 9.549], [5.539, 1.998, 6.314], [4.389, 0.881, 6.044], [9.329, 6.072, 11.4], [1.172, 7.488, 10.831], [7.887, 1.451, 9.836], [3.386, 0.126, 7.085], [3.566, 2.339, 14.106], [0.692, 4.917, 10.068], [2.026, 5.938, 6.248], [9.564, 1.006, 11.827], [5.35, 10.204, 11.774], [6.75, 3.736, 9.183], [6.88, 1.986, 5.391], [7.811, 8.13, 5.626], [4.512, 8.522, 9.072], [0.859, 4.606, 8.544], [7.421, 2.48, 12.216], [6.772, 2.881, 13.639], [1.22, 8.806, 6.738], [0.383, 6.137, 11.128], [5.231, 5.246, 10.759], [9.922, 4.499, 6.001], [8.8, 5.603, 5.605], [1.813, 5.718, 7.849], [5.887, 7.891, 8.553], [4.908, 7.138, 18.708], [7.728, 3.79, 14.501], [10.344, 1.348, 14.306], [4.932, 5.23, 8.004], [3.539, 5.602, 5.782], [4.265, 0.956, 11.948], [4.542, 1.828, 16.668], [0.9, 5.006, 5.484], [4.911, 9.487, 10.399], [3.358, 2.428, 15.708], [7.788, 7.836, 10.245], [7.017, 9.208, 15.219], [4.967, 3.49, 6.09], [1.839, 7.519, 5.995], [1.647, 1.679, 12.302], [8.409, 1.913, 5.967], [7.998, 6.759, 7.842], [3.024, 1.074, 8.328], [6.134, 5.253, 21.094], [7.246, 3.503, 20.803], [9.914, 10.257, 18.505], [9.968, 0.001, 20.606], [8.718, 2.632, 17.005], [7.577, 1.754, 22.617], [5.99, 1.769, 18.887], [4.768, 1.75, 22.569], [9.966, 3.496, 20.601], [3.47, 0.0, 22.192], [0.831, 8.724, 18.982], [1.998, 10.5, 20.8], [7.248, 0.005, 20.804], [2.088, 9.662, 15.537], [0.883, 1.75, 21.082], [5.735, 7.253, 17.069], [0.884, 8.75, 21.085], [2.326, 8.751, 22.615], [2.325, 1.753, 22.608], [8.722, 3.5, 22.19], [0.884, 5.249, 21.083], [6.774, 1.734, 16.886], [5.71, 5.64, 18.864], [0.572, 3.689, 16.907], [6.135, 8.754, 21.092], [2.865, 9.704, 17.535], [6.941, 5.545, 16.998], [5.773, 10.367, 17.104], [4.718, 0.003, 20.609], [4.407, 3.419, 18.383], [9.712, 6.938, 18.526], [8.722, 0.003, 22.192], [7.579, 5.252, 22.619], [0.029, 1.758, 16.167], [10.02, 1.751, 22.562], [4.769, 5.252, 22.568], [1.997, 7.0, 20.801], [6.132, 1.754, 21.092], [0.992, 5.626, 12.565], [3.093, 4.797, 18.681], [3.471, 7.0, 22.193], [3.468, 3.5, 22.192], [7.176, 8.945, 17.253], [9.965, 6.999, 20.602], [4.768, 8.75, 22.565], [3.286, 3.923, 16.325], [2.325, 5.25, 22.614], [5.543, 3.877, 13.103], [5.718, 8.612, 19.012], [8.724, 7.001, 22.193], [7.578, 8.757, 22.619], [0.695, 7.012, 17.186], [9.776, 3.602, 18.492], [0.076, 1.69, 18.772], [4.717, 7.001, 20.608], [10.02, 5.249, 22.558], [4.717, 3.501, 20.61], [1.997, 3.502, 20.797], [10.02, 8.746, 22.561], [8.505, 5.228, 18.349], [0.517, 5.237, 18.958], [6.157, 3.722, 17.11], [8.23, 0.238, 17.411], [4.326, 0.284, 18.467], [8.605, 7.202, 16.7], [7.246, 7.004, 20.809], [1.893, 5.234, 17.186], [10.289, 6.972, 15.332], [0.277, 10.285, 16.668], [9.326, 5.74, 14.137], [6.759, 6.002, 15.094], [7.039, 6.032, 12.492], [8.626, 8.656, 18.793], [10.174, 3.43, 12.791], [5.441, 7.683, 14.662], [0.751, 8.46, 14.496], [6.953, 0.044, 11.717], [3.348, 7.32, 18.312], [7.784, 5.33, 14.087], [1.499, 5.887, 15.172], [1.893, 7.927, 9.503], [6.423, 10.319, 14.291], [10.192, 4.884, 13.117], [7.991, 6.739, 11.297], [2.365, 7.051, 13.416], [2.284, 8.436, 18.257], [3.281, 1.863, 18.907], [5.414, 9.525, 13.276], [6.537, 1.456, 14.577]]}, "structure_after_r2SCAN": {"cell_angstrom": [10.5, 10.5, 28.0], "elements": "Si O Si Si Si O O O O Si O O Si O O O O O Si O O Si O O Si Si O Si O Si O O O O Si O O Si O Si O O O Si Si O Si Si Si O Si O O O Si O O O O O O O O Si O O O O O Si O O Hf O Hf O O O O O O Hf O O O Hf Hf O Hf O O Hf Hf Hf O O Hf O Hf O O Hf Hf Hf O Hf O O O Hf O O Hf Hf Hf O O O O O O Hf O O Hf O O O O O O O O O O Hf O O Hf Hf O O O O O O Y O O O Be O Be Be Be Be Y Be O O O", "tags": "00001001110001000001110011011001110110111000011011000011100110111100100022121212221221212222211121112112212222112212212112211122222111111211111111111111111111111", "positions_angstrom": [[8.664, 9.329, 6.374], [10.185, 8.838, 6.314], [7.684, 6.596, 6.228], [7.259, 2.282, 8.653], [-0.069, 2.161, 12.546], [2.057, 10.131, 6.296], [5.978, 1.662, 7.86], [4.353, 6.491, 12.931], [1.902, 1.686, 15.827], [2.985, 2.518, 8.872], [9.453, 3.037, 5.381], [3.985, 9.291, 7.771], [4.941, 5.082, 6.401], [2.447, 10.587, 13.584], [10.035, 4.465, 7.63], [1.264, 8.725, 8.359], [8.048, 9.364, 7.894], [1.68, 3.224, 8.427], [7.469, 8.053, 8.694], [3.169, 8.363, 14.955], [3.38, 7.564, 9.602], [2.857, 1.425, 12.808], [6.226, 5.941, 5.884], [8.746, 0.332, 5.764], [5.318, 4.462, 9.36], [5.45, 5.473, 12.28], [8.416, 2.32, 7.538], [7.893, 1.277, 11.396], [4.16, 3.252, 9.55], [5.539, 1.998, 6.314], [4.389, 0.881, 6.044], [9.294, 6.097, 11.379], [1.135, 7.564, 10.812], [7.802, 1.365, 9.804], [3.386, 0.126, 7.085], [3.374, 2.526, 13.903], [0.682, 4.978, 10.047], [2.026, 5.938, 6.248], [9.443, 1.075, 11.786], [5.188, 10.338, 11.709], [6.751, 3.73, 9.198], [6.88, 1.986, 5.391], [7.811, 8.13, 5.626], [4.512, 8.522, 9.072], [0.859, 4.606, 8.544], [7.259, 2.591, 12.055], [6.628, 3.006, 13.484], [1.22, 8.806, 6.738], [0.357, 6.198, 11.072], [5.182, 5.333, 10.671], [9.922, 4.499, 6.001], [8.8, 5.603, 5.605], [1.813, 5.718, 7.849], [5.887, 7.891, 8.553], [4.711, 7.361, 18.498], [7.592, 3.895, 14.356], [10.296, 1.739, 14.118], [4.932, 5.23, 8.004], [3.539, 5.602, 5.782], [4.097, 1.1, 11.763], [4.391, 2.021, 16.439], [0.9, 5.006, 5.484], [4.876, 9.555, 10.348], [3.192, 2.627, 15.51], [7.801, 7.885, 10.245], [6.891, 9.36, 15.015], [4.967, 3.49, 6.09], [1.839, 7.519, 5.995], [1.515, 1.961, 12.024], [8.409, 1.913, 5.967], [7.998, 6.759, 7.842], [3.024, 1.074, 8.328], [5.93, 5.478, 20.878], [7.042, 3.728, 20.588], [9.738, 10.486, 18.285], [9.763, 0.226, 20.39], [8.543, 2.874, 16.84], [7.372, 1.979, 22.402], [5.792, 1.966, 18.682], [4.564, 1.976, 22.354], [9.762, 3.721, 20.386], [3.266, 0.225, 21.977], [0.642, 8.952, 18.77], [1.794, 10.725, 20.585], [7.043, 0.23, 20.588], [1.875, 9.86, 15.31], [0.678, 1.975, 20.867], [5.552, 7.463, 16.879], [0.68, 8.975, 20.87], [2.122, 8.976, 22.4], [2.121, 1.978, 22.393], [8.518, 3.726, 21.975], [0.68, 5.474, 20.868], [6.61, 1.954, 16.684], [5.53, 5.878, 18.674], [0.408, 3.929, 16.718], [5.931, 8.98, 20.876], [2.676, 9.898, 17.31], [6.769, 5.748, 16.862], [5.612, 10.568, 16.879], [4.514, 0.228, 20.394], [4.22, 3.614, 18.181], [9.544, 7.17, 18.31], [8.517, 0.228, 21.977], [7.374, 5.477, 22.404], [-0.108, 2.012, 15.998], [9.816, 1.976, 22.346], [4.564, 5.477, 22.353], [1.792, 7.225, 20.586], [5.928, 1.979, 20.877], [0.89, 5.715, 12.532], [2.941, 5.013, 18.504], [3.266, 7.225, 21.978], [3.264, 3.725, 21.977], [7.017, 9.163, 17.043], [9.761, 7.224, 20.386], [4.564, 8.975, 22.35], [3.118, 4.116, 16.139], [2.121, 5.475, 22.399], [5.396, 4.004, 12.993], [5.511, 8.835, 18.802], [8.52, 7.226, 21.978], [7.374, 8.982, 22.404], [0.545, 7.269, 16.99], [9.606, 3.836, 18.287], [-0.092, 1.911, 18.56], [4.513, 7.226, 20.393], [9.816, 5.474, 22.343], [4.513, 3.726, 20.394], [1.793, 3.727, 20.582], [9.816, 8.971, 22.346], [8.329, 5.449, 18.202], [0.35, 5.477, 18.75], [5.984, 3.931, 16.948], [8.055, 0.464, 17.206], [4.144, 0.484, 18.231], [8.442, 7.379, 16.505], [7.042, 7.229, 20.593], [1.752, 5.467, 17.016], [10.158, 7.124, 15.13], [0.08, 10.508, 16.439], [9.159, 5.858, 14.01], [6.571, 6.124, 14.95], [6.959, 6.104, 12.4], [8.449, 8.88, 18.577], [9.908, 3.625, 12.384], [5.264, 7.847, 14.544], [0.566, 8.628, 14.278], [6.81, 0.142, 11.804], [3.15, 7.521, 18.091], [7.627, 5.445, 13.98], [1.4, 6.115, 15.029], [1.901, 7.958, 9.491], [6.268, 10.467, 14.111], [9.892, 5.077, 12.822], [7.941, 6.773, 11.275], [2.242, 7.235, 13.212], [2.069, 8.629, 18.008], [3.088, 2.062, 18.66], [5.133, 9.692, 13.205], [6.375, 1.593, 14.41]]}, "run_times": ["melt and quench of 2 cells with the learned potential PET-MAD, 64 runs (161 atoms): 2,073 to 7,025 s each on 4 vCPUs (AMD EPYC, Intel Xeon).", "r²SCAN relaxation, 128 runs (161 atoms): 112 to 794 s each on 16 vCPUs (AMD EPYC, Intel Xeon).", "HSE06 single point, 4 runs (161 atoms): 350 to 705 s each on 16 vCPUs (AMD EPYC, Intel Xeon)."]}